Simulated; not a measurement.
{"formula": "Mg6Rh2Ag", "space_group": "P4_2/mnm", "property": "Bader charges", "method": {"name": "r²SCAN, with Bader's analysis of the density", "program": "our DFT code", "known_error": "In our tests on over 100 crystals, our DFT code's and VASP's mean charges of an element differed by 0.01 e in the median, and by about 0.3 e at most, in perchlorates, where our DFT code's match a calculation with all the electrons."}, "notes": ["Sites are numbered by element in the order of the structure's list, and are given only where an element's atoms differ by 0.05 e or more.", "A Bader charge is not an oxidation state: in a salt it's usually smaller, and in an alloy it also counts how the atoms share the space.", "Our own script averages the atoms' charges, and gives any maximum of the density on a bond between two like atoms of a non-metal or metalloid to those atoms.", "Electrons between the atoms, as in an electride, count as an atom's unless the density has a maximum there."], "values": {"mean_charges_e": {"Mg": 1.46, "Rh": -3.62, "Ag": -1.53}, "charges_of_unlike_sites_e": {"Mg1": 1.52, "Mg2": 1.43}, "mean_basin_volumes_Å3": {"Mg": 6.9, "Rh": 43.9, "Ag": 26.8}}, "structure": {"cell": {"a": 8.482, "c": 4.337}, "sites": [["Mg", "4f", 0.3634, 0.3634, 0], ["Mg", "8i", 0.0252, 0.317, 0], ["Rh", "4g", 0.3057, 0.6943, 0], ["Ag", "2a", 0, 0, 0]], "relaxed_in": "r²SCAN", "starting_structure": "a calculated one from the Alexandria database"}, "ground_state": {"method": "r²SCAN", "program": "our DFT code", "energy_above_hull_meV_per_atom": 44, "magnetic_order": "none"}, "run_times": {"this_property": ["Our DFT code, r²SCAN single point with Bader charges (18 atoms, 300 k-points): 8 s on 16 vCPUs (AMD EPYC)."]}}